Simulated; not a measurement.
{"formula": "SnGeMoO6", "space_group": "P4_2nm", "property": "refractive index and optical absorption", "method": {"name": "r²SCAN by independent particles, moved to HSE06's gap, without excitons, local fields, phonons or spin–orbit coupling", "program": "dft", "known_error": "We have no test on magnets, and in our tests on 54 other crystals with direct gaps over 1.2 eV, it missed the refractive index measured below the gap by 3% on average."}, "notes": ["Spin–orbit coupling, which is left out, may change the gap and this spectrum.", "The onsets share the error of HSE06's gap. In our one test on a magnet of a 4d or 5d metal HSE06's gap was about 2 eV wider than the measured one, and in 44 magnetic insulators of 3d metals it missed by 0.7 eV on average.", "The remaining notes are on the crystal's structure and ground state.", "r²SCAN can choose the wrong magnetic order, or give one to a crystal that really has none."], "caution": "Some of these results are doubtful; see the notes after them.", "structure": {"cell": {"a": 4.611, "c": 9.27}, "sites": [["Sn", "2a", 0, 0, 0], ["Ge", "2a", 0, 0, 0.3343], ["Mo", "2a", 0, 0, 0.6681], ["O", "4c", 0.1869, 0.1869, 0.4921], ["O", "4c", 0.1931, 0.1931, 0.177], ["O", "4c", 0.2079, 0.2079, 0.832]], "relaxed_in": "r²SCAN", "starting_structure": "a calculated one from the Alexandria database"}, "values": {"refractive_index_at_long_wavelengths": 2.2, "electronic_permittivity": 4.84, "refractive_index_at_589_nm": 2.64, "refractive_index_at_589_nm_by_polarisation": {"across c": 2.59, "along c": 2.74}, "birefringence_at_long_wavelengths": 0.161, "birefringence_at_589_nm": 0.543, "abbe_number": null, "onset_of_direct_absorption_at_1_per_μm_eV": 1.99, "onset_above_band_gap_eV": 0.11, "onset_of_direct_absorption_at_10_per_μm_eV": 2.07, "direct_absorption_at_589_nm_per_μm": 16, "efficiency_of_an_ideal_solar_cell_0.5_μm_thick_by_direct_absorption_percent": 16.2}, "ground_state": {"method": "r²SCAN", "program": "dft", "energy_above_hull_meV_per_atom": 84, "magnetic_order": "antiferromagnetic"}, "notes_on_the_results": {"notes": ["Every transition is moved up by 1.39 eV, which makes the least direct gap 1.99 eV, as in HSE06. The band gap in HSE06 is 1.88 eV, and without phonons nothing is absorbed between the two.", "The transition across r²SCAN's least direct gap is weak: its Kane energy 2|p|²/m is 0.03 eV, as a mean over polarisations (0.01 across c and 0.07 along c). That is summed over the 2 transitions within about 0.03 eV of the lowest. No transition at that point up to 3.0 eV higher has a mean Kane energy of 1 eV. But absorption is strong just above that gap, so the transition across the least direct gap doesn't describe the edge.", "The polarisations' onsets lie close together: their spread, from where one reaches 1 per μm to where all do, is 0.01 eV.", "Up to 9 eV, the mean ε₂, smoothed, has 5 peaks, of which the lowest in energy and the most prominent are 2.3 at 2.1 eV, 1.6 at 3.7 eV, 3.2 at 5.3 eV and 3.9 at 6.3 eV.", "Light of 589 nm lies above the direct gap, so the index there is the real part of a complex one, which we haven't tested and which can change fast with the wavelength. The mean index doesn't rise from 656 nm to 486, where it is 2.45 and 2.18, so it has no Abbe number.", "Sunlight (AM1.5G) offers 17.4 mA/cm² above the band gap of 1.88 eV, of which a film 500 nm thick on a mirror, with no reflection at its front, absorbs 11.2 by direct transitions. With only the radiative loss of a perfect absorber with that gap, a film's efficiency would be 16.2%. That is as uncertain as the absorption near the edge.", "The shift exceeds the gap that it corrects, so the strength of the absorption near the edge is uncertain. Where that absorption is strong, the index is uncertain too, even at long wavelengths. In a magnet one shift for all transitions is crude, and those within an ion's own shell, which colour many such crystals, are missing. Its magnetic order, with its orbitals, has less symmetry than the given structure, and so adds to any difference between polarisations. Domains, or warmth, would average that part out.", "The order of its spins splits polarisations that the given structure makes alike, so the spread of the onsets is unsure, and the birefringence may owe something to that order.", "HSE06 can hold up moments and open a false gap in a compound of a 4d or 5d metal that is really a metal, as many ruthenates and molybdates are.", "The remaining notes are on the crystal's structure and ground state.", "In its magnetic order, a distortion strains the crystal by up to 0.6% and shifts atoms by up to 0.02 Å, which is averaged out in the structure that is given.", "Without a U, the gap in r²SCAN of a compound with moments on an open d shell can be several times too narrow."]}, "run_times": {"this_property": ["HSE06 single point with band energies (36 atoms, 20 k-points, bands at 7 k-points, spin-polarised): 3.9 min on 16 vCPUs (AMD EPYC).", "r²SCAN single point with independent-particle optics, 2 runs (36 atoms, 96 k-points, spin-polarised): 77 s (1 k-point for the optics, 64 empty bands) and 69 min (113 empty bands) on 16 vCPUs (AMD EPYC).", "Together these used 20 vCPU-hours."]}}